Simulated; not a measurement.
{"formula": "ZnSnAsP", "space_group": "Cc", "property": "electronic permittivity and Born charges", "method": {"name": "HSE06 perturbation theory, with the ions held, on the structure from r²SCAN", "program": "dft", "known_error": "In our tests of HSE06 on 19 crystals without moments, the electronic permittivity was typically 2% from the measured one, and at worst 35% too low."}, "notes": ["Those differ slightly, which adds to the error of any difference between the runs, and can by itself fail a check.", "The structure's stability wasn't tested in HSE06.", "The values leave out spin–orbit coupling."], "caution": "Some of these results are doubtful; see the notes after them.", "structure": {"cell": {"a": 8.142, "b": 8.142, "c": 7.057, "beta": 125.21}, "sites": [["Zn", "4a", 0, 0.1351, 0], ["Sn", "4a", 0.0123, 0.3784, 0.5003], ["As", "4a", 0.1202, 0.1117, 0.7502], ["P", "4a", 0.1429, 0.3656, 0.2503]], "relaxed_in": "r²SCAN", "starting_structure": "a calculated one from the Open Quantum Materials Database"}, "values": {"electronic_permittivity": null, "refractive_index": null, "principal_refractive_indices": null, "birefringence": null, "reflectance_below_the_gap": null, "electronic_polarisability_Å3_per_formula_unit": null, "electronic_permittivity_tensor": null, "born_charges_e": null}, "ground_state": {"method": "r²SCAN", "program": "dft", "energy_above_hull_meV_per_atom": 2, "magnetic_order": "none"}, "notes_on_the_results": {"notes": ["The numbers that follow are only as calculated, and are too unsure to count as results. The response to a field didn't converge with the k-points of our usual mesh, and no finer one was run.", "Electronic permittivity ε∞, with the ions held: 10.13 along b, and from 9.83 to 10.07 in the plane of a and c, with a mean of 10.01. Well below the gap and above the vibrations, the mean gives a refractive index of 3.164, and the birefringence is 0.047.", "Born charges in e, as means over directions: Zn +1.84, Sn +2.43, As −1.91 (principal values −2.23, −1.83 and −1.68), P −2.36.", "Where the gap without exact exchange is narrow or closed, as it is here, HSE06's electronic permittivity can be far off.", "The remaining notes are on the crystal's structure and ground state.", "At its size, the gap in r²SCAN is typically 20 to 40% too narrow, by our tests, and can be under half the real one."]}, "run_times": {"this_property": ["HSE06 single point (8 atoms, 45 k-points): 19 s on 16 vCPUs (AMD EPYC).", "HSE06 DFPT permittivity and Born charges with their ground state (8 atoms, 45 k-points): 13 min on 16 vCPUs (AMD EPYC).", "r²SCAN DFPT permittivity and Born charges with their ground state (8 atoms, 45 k-points): 56 s on 16 vCPUs (AMD EPYC).", "r²SCAN DFPT permittivity and Born charges with their ground state (8 atoms, 200 k-points, further k-points of its own for the field's response): 3.0 min on 16 vCPUs (AMD EPYC).", "Together these used 4.5 vCPU-hours."]}}